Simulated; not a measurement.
{"formula": "Ti6NiS2", "space_group": "P-62m", "property": "optical response and colour of a metal", "method": {"name": "r²SCAN", "program": "dft", "known_error": "In our tests on 21 metals, its reflectance near 633 nm missed the measured one by 4 percentage points in the median, but by 19 to 28 in copper, TiN and AuAl₂, and in an earlier test by 38 in VN."}, "notes": ["The spectrum is that of independent particles, without local fields or spin–orbit coupling. The free electrons' damping isn't calculated, but taken as 0.1 eV. The transitions between bands are smeared by 0.1 eV, and their lifetimes, which would smooth peaks and dips, are left out.", "A reflectance is a flat surface's at normal incidence, and the colour is that of its mirror reflection in daylight. They and ε are means over polarisations. The film is free-standing and has that mean ε, and the sunlight is AM1.5G. The sphere is far smaller than the wavelength, and a value for a range is a mean over photon energy. The dip is the lowest clear local minimum from 390 to 750 nm, and its place is only rough.", "The lowest plasmon is taken as the first energy at which ε₁ rises through zero with an ε₂ under 2, or under 5 if that zero is sharp. The strongest peak of energy loss can lie far higher. Over 8 eV ε₁ often grazes zero, so the plasmon can be many eV wide, and another zero could have counted. Its energy hasn't been tested against measurement."], "caution": "Some of these results are doubtful; see the notes after them.", "structure": {"cell": {"a": 6.687, "c": 3.359}, "sites": [["Ti", "3f", 0.4178, 0, 0], ["Ti", "3g", 0.7456, 0, 0.5], ["Ni", "1a", 0, 0, 0], ["S", "2d", "1/3", "2/3", 0.5]], "relaxed_in": "r²SCAN", "starting_structure": "a calculated one from the Open Quantum Materials Database"}, "values": {"unscreened_plasma_energy_of_free_electrons_eV": 2.78, "least_unscreened_plasma_energy_over_polarisations_eV": 1.33, "polarisation_of_plasmon_and_onset": "along c", "lowest_plasmon_eV": 11.84, "interband_onset_eV": null, "reflectance_percent": {"450 nm": 52, "550 nm": 57, "633 nm": 61, "650 nm": 61}, "permittivity_at_633_nm": {"ε1": -2.4, "ε2": 26}, "dip_in_reflectance": {"wavelength_nm": 410, "reflectance_percent": 50}, "interband_ε2": {"0.5 eV": 75, "0.75 eV": 52, "1 eV": 40, "1.25 eV": 43, "1.5 eV": 34, "2 eV": 25, "3 eV": 15, "5 eV": 6.7}, "plasmonic_quality_−ε1/ε2_at_633_nm": 0.09, "colour_CIELAB": {"L*": 80, "a*": 1, "b*": 5, "C*": 5}, "sunlight_absorbed_by_an_opaque_piece_percent": 40, "daylight_through_a_10_nm_film_percent": 20, "width_of_hyperbolic_range_eV": 0.0, "absorption_of_a_small_sphere_in_water_um2_per_um3": {"400 to 700 nm": 14, "700 to 1350 nm": 3.8}, "mean_interband_ε2_from_800_to_2500_nm": 48}, "ground_state": {"method": "r²SCAN", "program": "dft", "energy_above_hull_meV_per_atom": 33, "magnetic_order": "none"}, "notes_on_the_results": {"notes": ["The free electrons' plasma energy is 2.78 eV (1.3 across c and 4.4 along c). The plasmon is given for light polarised along c, where the crystal conducts best. That polarisation's ε₁ first rises through zero at 0.81 eV, but with an ε₂ of 44 that is too damped to count as a plasmon. The lowest zero that is sharp, or has little loss, is the plasmon at 11.84 eV. By axis, the lowest plasmons are: 7.23 eV (a zero at 2.96 eV is too damped) across c and none under 8 eV (a zero at 0.81 eV is too damped) along c.", "Up to 8 eV, the mean ε₂ of the transitions between bands has a local peak of 76 at 0.5 eV. For light polarised along c, the ε₂ of the transitions between bands is already over 1 at 0.3 eV, the lowest energy that is looked at, so no onset is given. A clear window, in which it stays under 1 just above the plasmon, is looked for only where the plasmon lies under 5 eV.", "At 633 nm, by axis, ε is 1.8 + 29i across c and −11 + 22i along c. Depending on the polarisation, it reflects 58% across c and 66% along c, a contrast of 7 points by the unrounded values.", "The absorption of a small sphere of it in water has no strong, clear peak between 0.5 and 5 eV, but rises to 79 μm² per μm³ by 5 eV. The sphere's plasmon needs ε₁ near −3.5 and a small ε₂.", "From 1.24 eV to 2.19 eV, ε₁ is negative for one polarisation and positive for another, and that is the widest of several such stretches. But to count as hyperbolic it has to be larger in size than ε₂ in both, and no such range is 0.05 eV wide. Within that stretch it comes nearest at 1.80 eV, where ε is 6.2 + 28i across c and −11 + 27i along c.", "Its free electrons move almost only along one direction. Such a metal often opens a gap by a Peierls distortion, which needs a larger cell or less symmetry than the relaxation allows."]}, "run_times": {"this_property": ["r²SCAN single point with independent-particle optics (9 atoms, 637 k-points, 128 bands, k·p interpolation between the k-points): 2.2 min on 4 vCPUs (Intel Xeon)."]}}